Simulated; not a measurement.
{"formula": "Sr2EuPtO6", "space_group": "P2_1/c", "property": "magnetic ground state among collinear orders", "method": {"name": "r²SCAN", "program": "dft", "known_error": "On compounds whose moments are Eu's in our tests, it told rightly whether a magnet has a net moment or is an antiferromagnet in 40 of 65, gave a net moment to 25 of the 51 antiferromagnets, and gave moments to all 6 that have no magnetic order. Its competing phases and elements may have used any of our builds. Put on one zero, their energies agreed within 0.13 meV per atom in nine of ten, but about one magnetic run in fifty ended in another state."}, "notes": ["The moments are spins alone, and a site's is that within a sphere whose radius is about 0.4 of its atom's shortest bond.", "A label such as O1 counts that element's sites, in the structure's order.", "The values with spin–orbit coupling rest on a further run, with no atom moved and the spins started along c. All the others leave it out.", "The polarisation is averaged over about 0.1 eV.", "r²SCAN can make the volume of a compound of divalent Eu 5% too small. It also binds trivalent Eu too weakly, by about 0.6 eV for each Eu atom beyond its usual error, in our test against measurement.", "The magnetic orders were compared without spin–orbit coupling, which is strong on Pt, and can change which is lowest.", "r²SCAN can give a metal moments that are too large, or that the real one lacks, and can choose the wrong order."], "caution": "Some of these results are doubtful; see the notes after them.", "structure": {"cell": {"a": 5.818, "b": 5.877, "c": 10.043, "beta": 124.98}, "sites": [["Sr", "4e", 0.2612, 0.0399, 0.7513], ["Eu", "2a", 0, 0, 0], ["Pt", "2d", 0.5, 0, 0.5], ["O", "4e", 0.1855, 0.021, 0.267], ["O", "4e", 0.2724, 0.698, 0.0412], ["O", "4e", 0.3493, 0.2271, 0.0443]], "relaxed_in": "r²SCAN", "starting_structure": "a guess, made by putting other elements into another crystal's structure, and relaxing or resizing it with learned potentials"}, "values": {"magnetic_order": "ferrimagnetic", "kind_of_order_is_decided_in_this_method": true, "net_moment_μB_per_formula_unit": 5.0, "magnetisation_T": 0.41, "site_moments_μB": {"Eu": 5.89, "Pt": -0.32, "O1": -0.11, "O2": -0.12, "O3": -0.1}, "spin_polarisation_at_fermi_level_percent": 100, "whole_band_gap_of_the_insulating_spin_eV": 2.96, "with_spin_orbit": {"sizes_of_spin_moments_μB": {"Eu": 5.86, "Pt": 0.24}, "net_spin_moment_μB_per_formula_unit": 5.21}, "without_it_on_the_same_k_points": {"sizes_of_spin_moments_μB": {"Eu": 5.89, "Pt": 0.32}, "net_spin_moment_μB_per_formula_unit": 5.0}, "list_of_orders": [{"order": "the ground state's order (spins opposed in none of the Pt–Pt pairs at 5.82 Å and all of the Eu–Pt pairs at 4.11 Å)", "energy_meV_per_magnetic_atom": 0}, {"order": "spins opposed in all of the Pt–Pt pairs at 5.82 Å and all of the Eu–Pt pairs at 4.11 Å (0.3 μB on only half of the Pt)", "energy_meV_per_magnetic_atom": 45}, {"order": "spins opposed in 2/3 of the Pt–Pt pairs at 5.82 Å and none of the Eu–Pt pairs at 4.11 Å (0.2 μB on Pt)", "energy_meV_per_magnetic_atom": 47}]}, "ground_state": {"method": "r²SCAN", "program": "dft", "energy_above_hull_meV_per_atom": 0}, "notes_on_the_results": {"notes": ["By their coarse meshes of k-points, the list's energies can be several meV off.", "Its Eu has a moment of about 6 μB, which marks it as trivalent, or nearly so. The real trivalent ion has no moment in its ground state, since its orbital moment, which is left out here, cancels its spin. r²SCAN also puts its one empty majority-spin 4f level at or just above the Fermi level, which closes any real gap or makes it far too narrow.", "This is the lowest state found from 18 collinear starts. The list's distances and energies, per Eu, are from rougher runs with fewer k-points, on the structure relaxed from parallel spins. Some spins of a parallel start turned over by themselves, so there is no relaxed parallel state to compare with. The list leaves out further states, from +49 up.", "It is a half-metal, with its gap in the minority spin. r²SCAN puts europium's filled 4f states too high, which often closes a gap, and then makes its magnetic order and spin polarisation unreliable. In that functional the crystal's electrons nearly fill whole bands, so the real one may well be a semiconductor."]}}